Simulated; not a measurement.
{"material": "amorphous SiO₂/largely crystalline HfO₂ with an oxide layer of 50% Na and 50% Ti", "family": "dipole layers between amorphous silica and largely crystalline hafnia", "design": {"dopant": "Ti", "codopant": "Na", "share": 50}, "added_cations_1e14_per_cm2": {"Na": 3.63, "Ti": 3.63}, "method": "Learned potentials made this structure. NEP89 quenched the two films, and PET-MAD relaxed them, and then, with every mass set to 25 u, melted the middle of the stack at 5000 K, held it at 3200 K for 4.5 ps, cooled it to 1400 K in 9 ps and then to 100 K, and relaxed it. r²SCAN at 500 eV (PAW, Γ point, dipole correction) then relaxed it for up to 12 steps, towards 0.12 eV/Å. Atoms tagged 0 stayed where the potentials put them, and those tagged 2 moved as one body. The undoped stacks' and crystalline oxides' values were calculated beforehand in the DFT code, with the same PAW files. A threshold shift is the vacuum step of a blank, which is the same stack with a layer of HfO₂, less this stack's.", "check_against_measurements": "This method missed its check: for six elements, differences between mean shifts were 0.32 V off, where 0.25 was allowed and predicting no change gives 0.44. That supports a large change's direction, and not its size. The other quantities are unchecked. No measured shift was compared for Na. Measured with Ti alone, in other stacks: about +0.25 V for 1 nm of its oxide (Maeng et al., Applied Physics Letters 96, 082905, 2010).", "limits": "There is no silicon channel, gate metal or fixed charge, and the layer was put at the interface by hand. The potentials have no explicit long-range electrostatics. PET-MAD's energies favour large dipoles more than r²SCAN's do, so it probably exaggerates differences between layers. The slab's free faces can set its gap. The melt's height is fixed by an assumed volume for each oxide, which the added thickness mostly repeats.", "note": "This is one small glass. Its step scatters from glass to glass by 0.6 to 1.2 V, depending on the layer, so only the mean of many is a prediction. A state's shares are as the DFT code divides it among the atoms, and another division would give other shares.", "zero_of_the_shifts": "The blank only adds HfO₂ to HfO₂, which should shift nothing, yet its vacuum step lies 0.26 ± 0.05 V from that of the stack with no layer, for an unknown cause. So the zero of these shifts is unsure by about that much, and those from the blank were mostly more negative than the measured ones.", "threshold_shift_of_all_cells_V": {"mean": -0.97, "standard_error": 0.075, "cells": 127, "mean_from_the_stack_with_no_layer": -0.704}, "r2SCAN": {"vacuum_step_hafnia_less_silica_eV": -0.234, "slab_gap_eV": 3.474, "highest_filled_state_shares": {"O": 0.95, "Si": 0.0, "Hf": 0.05, "Na": 0.0, "Ti": 0.0}, "lowest_empty_state_shares": {"O": 0.2, "Si": 0.0, "Hf": 0.04, "Na": 0.0, "Ti": 0.75}, "threshold_shift_V": -0.82, "largest_force_left_eV_per_angstrom": 0.061, "dopants": {"Na": {"effective_coordination_number": 3.91, "oxygen_bond_angstrom": 2.42, "share_of_its_oxygens_on_Si": 0.56, "share_of_its_oxygens_on_Hf": 0.31}, "Ti": {"effective_coordination_number": 4.09, "oxygen_bond_angstrom": 1.857, "share_of_its_oxygens_on_Si": 0.19, "share_of_its_oxygens_on_Hf": 0.62}}, "Si_O_Si_bridges": 47, "oxygens_on_one_Si": 3, "O_O_bonds": 0}, "structure_from_the_learned_potentials": {"cell_angstrom": [10.5, 10.5, 29.0], "elements": "O Si O O O Si Si Si Si O O Si O O Si O O Si O O O Si O O O O O Si Si Si O O O O O Si O Si O Si O O O Si Si O O O Si Si O O Si O Si O O O O O O Si O O Si O O O O O O Si Hf O O Hf O Hf O Hf O O Hf O Hf O O O O O Hf Hf Hf O O Hf O O O Hf O Hf O Hf O O O O Hf Hf Hf Hf O Hf O O O Hf O O O O O Hf O Hf O O O O Hf O O O O Hf O O O O O Hf O O O Na Ti Ti O Na O O O O O O O Ti Na Na O Ti", "tags": "000101101000011110101101111000110100010111000001100111101000011001010111222211211122221111112221221122221111221112222112212122111112211121222211111111111111111111", "positions_angstrom": [[9.705, 2.914, 5.522], [5.353, 4.503, 6.932], [2.316, 9.972, 6.046], [6.241, 3.618, 10.808], [0.91, 6.389, 7.862], [9.206, 6.196, 12.282], [4.919, 0.506, 13.283], [0.956, 6.766, 6.263], [1.561, 7.129, 11.893], [6.154, 0.969, 8.128], [7.594, 1.298, 5.96], [10.492, 2.656, 8.672], [0.578, 3.699, 7.576], [7.165, 8.607, 10.384], [4.941, 2.697, 11.16], [1.644, 7.31, 10.264], [1.832, 10.205, 10.764], [9.18, 1.547, 6.298], [5.271, 10.029, 10.286], [6.654, 5.392, 6.553], [1.23, 3.351, 11.838], [2.038, 9.989, 12.4], [1.204, 1.643, 9.05], [0.796, 10.365, 13.356], [4.45, 0.923, 17.643], [5.325, 1.832, 12.436], [9.501, 4.598, 12.293], [7.882, 5.614, 7.558], [3.874, 9.891, 6.583], [2.011, 6.292, 9.048], [0.079, 7.051, 12.513], [6.241, 6.243, 10.126], [5.508, 2.968, 6.415], [2.323, 5.743, 12.236], [10.183, 0.298, 5.949], [0.75, 9.684, 6.512], [4.953, 0.424, 5.88], [7.578, 7.189, 9.849], [9.308, 1.839, 7.897], [2.37, 4.385, 11.34], [9.874, 0.118, 10.184], [3.801, 3.757, 11.564], [0.666, 5.363, 5.44], [6.073, 1.426, 6.562], [3.725, 6.947, 6.745], [9.153, 5.271, 6.714], [5.13, 4.514, 8.554], [2.162, 4.846, 9.772], [10.121, 3.305, 11.568], [10.303, 4.247, 6.255], [4.221, 5.457, 6.288], [9.912, 3.402, 9.968], [0.846, 0.108, 9.522], [8.322, 9.885, 12.253], [6.315, 4.681, 9.634], [3.804, 10.355, 8.147], [9.474, 1.929, 12.091], [2.442, 7.147, 5.809], [4.506, 8.368, 6.508], [0.769, 9.697, 8.145], [0.193, 8.203, 6.046], [6.725, 9.938, 11.264], [7.381, 0.863, 10.686], [7.91, 7.113, 8.209], [4.909, 0.551, 9.097], [2.358, 8.37, 12.518], [7.689, 4.542, 8.78], [4.4, 1.899, 9.856], [3.37, 6.848, 8.342], [3.372, 0.216, 12.907], [8.752, 6.576, 10.77], [8.867, 0.611, 11.353], [0.896, 6.516, 23.122], [0.887, 2.514, 21.554], [0.895, 5.039, 21.738], [4.393, 1.262, 23.134], [9.64, 3.635, 19.89], [2.549, 10.163, 17.984], [2.645, 5.366, 23.554], [0.816, 2.189, 19.403], [7.824, 0.769, 17.537], [6.1, 8.896, 19.914], [6.143, 3.926, 22.028], [6.145, 0.114, 23.56], [0.892, 1.259, 23.134], [7.891, 10.293, 21.74], [4.401, 8.945, 17.911], [2.663, 3.616, 19.96], [0.72, 0.797, 17.896], [2.66, 6.352, 19.82], [5.951, 4.955, 17.874], [2.648, 4.907, 18.396], [7.894, 6.515, 23.124], [4.39, 7.763, 21.546], [0.893, 10.294, 21.732], [9.813, 4.967, 18.148], [2.642, 2.556, 23.508], [7.889, 2.516, 21.548], [8.727, 3.195, 17.632], [9.596, 10.01, 18.126], [6.146, 7.805, 23.502], [7.893, 1.264, 23.132], [4.394, 10.29, 21.745], [2.643, 3.924, 22.032], [1.066, 6.124, 17.85], [5.213, 0.801, 14.836], [6.321, 2.927, 16.644], [2.628, 8.929, 19.836], [6.143, 9.177, 22.03], [9.642, 9.18, 22.018], [6.138, 10.044, 18.258], [4.337, 7.534, 19.4], [7.882, 5.618, 18.27], [4.394, 6.51, 23.129], [2.637, 7.808, 23.499], [9.636, 2.56, 23.51], [7.889, 7.765, 21.539], [0.948, 7.528, 19.462], [9.74, 6.4, 19.628], [9.644, 5.37, 23.552], [4.393, 5.039, 21.739], [3.3, 2.905, 15.504], [9.644, 7.811, 23.489], [4.414, 2.242, 19.423], [4.39, 2.512, 21.549], [2.642, 9.176, 22.024], [6.006, 6.39, 19.523], [9.82, 9.476, 15.927], [9.645, 8.894, 19.851], [2.658, 1.141, 19.455], [7.851, 7.319, 19.454], [9.645, 0.116, 23.55], [6.144, 5.364, 23.552], [6.176, 1.069, 19.588], [2.095, 10.348, 15.966], [7.914, 2.28, 19.378], [2.639, 0.114, 23.553], [6.595, 5.634, 16.023], [7.893, 5.043, 21.737], [0.896, 7.765, 21.535], [6.14, 2.556, 23.503], [9.642, 3.928, 22.033], [6.216, 3.624, 19.693], [4.232, 3.583, 17.935], [8.09, 3.544, 14.793], [1.057, 3.281, 15.628], [0.469, 0.156, 15.222], [4.658, 2.117, 16.117], [7.783, 8.724, 17.968], [4.421, 7.952, 10.327], [4.223, 6.104, 17.797], [0.897, 8.8, 17.924], [1.004, 3.604, 17.946], [9.864, 1.65, 15.5], [8.241, 6.491, 13.539], [5.869, 9.79, 12.702], [9.561, 5.53, 16.113], [8.067, 5.323, 15.093], [0.475, 7.43, 16.065], [8.078, 8.884, 14.222], [9.493, 1.053, 19.612], [8.173, 2.323, 16.17]]}, "structure_after_r2SCAN": {"cell_angstrom": [10.5, 10.5, 29.0], "elements": "O Si O O O Si Si Si Si O O Si O O Si O O Si O O O Si O O O O O Si Si Si O O O O O Si O Si O Si O O O Si Si O O O Si Si O O Si O Si O O O O O O Si O O Si O O O O O O Si Hf O O Hf O Hf O Hf O O Hf O Hf O O O O O Hf Hf Hf O O Hf O O O Hf O Hf O Hf O O O O Hf Hf Hf Hf O Hf O O O Hf O O O O O Hf O Hf O O O O Hf O O O O Hf O O O O O Hf O O O Na Ti Ti O Na O O O O O O O Ti Na Na O Ti", "tags": "000101101000011110101101111000110100010111000001100111101000011001010111222211211122221111112221221122221111221112222112212122111112211121222211111111111111111111", "positions_angstrom": [[9.705, 2.914, 5.522], [5.353, 4.503, 6.932], [2.316, 9.972, 6.046], [6.23, 3.61, 10.806], [0.91, 6.389, 7.862], [9.208, 6.217, 12.158], [4.954, 0.39, 13.167], [0.956, 6.766, 6.263], [1.551, 7.116, 11.888], [6.154, 0.969, 8.128], [7.594, 1.298, 5.96], [10.492, 2.656, 8.672], [0.578, 3.699, 7.576], [7.255, 8.588, 10.369], [4.949, 2.669, 11.163], [1.584, 7.283, 10.262], [1.969, 10.159, 10.636], [9.18, 1.547, 6.298], [5.337, 10.002, 10.225], [6.654, 5.392, 6.553], [1.223, 3.363, 11.825], [2.06, 9.985, 12.284], [1.204, 1.643, 9.05], [0.731, 10.44, 13.043], [4.153, 0.715, 17.131], [5.396, 1.738, 12.371], [9.508, 4.621, 12.264], [7.882, 5.614, 7.558], [3.874, 9.891, 6.583], [2.011, 6.292, 9.048], [0.073, 7.036, 12.544], [6.302, 6.228, 10.166], [5.508, 2.968, 6.415], [2.333, 5.74, 12.228], [10.183, 0.298, 5.949], [0.75, 9.684, 6.512], [4.953, 0.424, 5.88], [7.63, 7.173, 9.83], [9.308, 1.839, 7.897], [2.393, 4.374, 11.34], [9.949, 0.084, 10.228], [3.802, 3.71, 11.603], [0.666, 5.363, 5.44], [6.073, 1.426, 6.562], [3.725, 6.947, 6.745], [9.153, 5.271, 6.714], [5.13, 4.514, 8.554], [2.206, 4.846, 9.771], [10.119, 3.323, 11.534], [10.303, 4.247, 6.255], [4.221, 5.457, 6.288], [9.92, 3.445, 9.938], [0.887, 0.099, 9.508], [8.315, 9.906, 12.254], [6.319, 4.676, 9.637], [3.804, 10.355, 8.147], [9.462, 1.963, 12.044], [2.442, 7.147, 5.809], [4.506, 8.368, 6.508], [0.769, 9.697, 8.145], [0.193, 8.203, 6.046], [6.793, 9.925, 11.202], [7.452, 0.84, 10.615], [7.91, 7.113, 8.209], [4.909, 0.551, 9.097], [2.356, 8.365, 12.476], [7.689, 4.542, 8.78], [4.386, 1.885, 9.859], [3.37, 6.848, 8.342], [3.403, 0.183, 12.795], [8.907, 6.564, 10.608], [8.908, 0.603, 11.353], [0.622, 6.252, 22.483], [0.614, 2.25, 20.915], [0.622, 4.776, 21.099], [4.12, 0.998, 22.496], [9.387, 3.397, 19.255], [2.314, 9.904, 17.404], [2.372, 5.102, 22.915], [0.519, 1.969, 18.725], [7.546, 0.561, 16.891], [5.835, 8.666, 19.256], [5.869, 3.662, 21.389], [5.872, -0.15, 22.922], [0.618, 0.995, 22.495], [7.618, 10.029, 21.101], [4.143, 8.717, 17.266], [2.381, 3.374, 19.32], [0.428, 0.605, 17.098], [2.392, 6.115, 19.205], [5.698, 4.739, 17.282], [2.37, 4.698, 17.783], [7.62, 6.251, 22.486], [4.116, 7.499, 20.908], [0.62, 10.03, 21.094], [9.553, 4.736, 17.518], [2.369, 2.292, 22.87], [7.615, 2.252, 20.91], [8.51, 2.95, 17.026], [9.301, 9.776, 17.525], [5.872, 7.541, 22.863], [7.619, 1.0, 22.494], [4.121, 10.026, 21.106], [2.37, 3.66, 21.394], [0.807, 5.913, 17.208], [5.323, 0.596, 14.712], [6.096, 2.851, 16.249], [2.386, 8.675, 19.208], [5.87, 8.913, 21.391], [9.369, 8.916, 21.38], [5.861, 9.838, 17.614], [4.081, 7.297, 18.763], [7.618, 5.369, 17.674], [4.12, 6.246, 22.49], [2.364, 7.544, 22.86], [9.362, 2.296, 22.872], [7.616, 7.501, 20.901], [0.678, 7.281, 18.839], [9.478, 6.162, 18.994], [9.371, 5.107, 22.913], [4.119, 4.775, 21.1], [3.192, 2.683, 14.802], [9.37, 7.547, 22.85], [4.112, 2.001, 18.838], [4.116, 2.248, 20.91], [2.368, 8.912, 21.386], [5.744, 6.164, 18.917], [9.581, 9.337, 15.389], [9.337, 8.639, 19.227], [2.312, 0.903, 18.838], [7.591, 7.093, 18.825], [9.371, -0.148, 22.911], [5.87, 5.1, 22.914], [5.918, 0.835, 18.965], [1.974, 9.995, 15.416], [7.62, 2.062, 18.738], [2.365, -0.15, 22.914], [6.297, 5.51, 15.456], [7.619, 4.779, 21.098], [0.622, 7.501, 20.897], [5.867, 2.293, 22.864], [9.368, 3.664, 21.394], [5.92, 3.384, 19.098], [3.916, 3.322, 17.307], [7.68, 3.334, 14.22], [0.928, 3.14, 14.91], [0.296, 0.061, 14.931], [4.454, 2.034, 15.727], [7.52, 8.503, 17.306], [4.461, 7.966, 10.553], [3.95, 5.865, 17.18], [0.614, 8.605, 17.356], [0.757, 3.383, 17.274], [9.624, 1.565, 14.946], [8.033, 6.515, 13.197], [5.866, 9.654, 12.581], [9.275, 5.298, 15.517], [7.754, 5.117, 14.549], [0.213, 7.264, 15.415], [7.716, 8.759, 14.098], [9.238, 0.823, 18.942], [7.942, 2.091, 15.555]]}, "run_times": ["melt and quench of 2 cells with the learned potential PET-MAD, 64 runs (162 atoms): 1,758 to 5,861 s each on 4 vCPUs (AMD EPYC, Intel Xeon).", "r²SCAN relaxation, 127 runs (162 atoms): 90 to 885 s each on 16 vCPUs (AMD EPYC, Intel Xeon).", "HSE06 single point, 4 runs (162 atoms): 445 to 780 s each on 16 vCPUs (AMD EPYC, Intel Xeon)."]}